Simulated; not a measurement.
{"formula": "Bi2TeO6", "space_group": "Cmce", "property": "core-level shift in X-ray photoemission", "of": {"line": "O 1s", "reference": "IrO₂, in space group 136"}, "method": {"name": "r²SCAN without spin–orbit coupling, with a core electron taken out of one atom in a supercell of 108 atoms, and the valence electrons relaxed (ΔSCF). Our own script subtracts the reference crystal's result", "program": "VASP 6.6.1, with our DFT code and pydefect 0.10.1 for a charged supercell's images", "known_error": "In our tests on 16 lines of oxides with a gap, 11 shifts were 0.4 to 1.5 eV above the measured ones, by 1.1 on average, and the others, which were Ti's and those of the narrow-gap Bi₂O₂Se, were up to 0.8 below them."}, "notes": ["The hole leaves the supercell charged. The screening part includes a correction of +0.33 eV for its periodic images, with the electrons' permittivity of 5.2 to 5.7 that our DFT code gives in r²SCAN.", "Counted from the valence band's top, as the known error's measurements of such crystals are too, a shift tells as much of that top as of the atom's charge. Counted from the Fermi level, as most spectra are, the line would lie higher by up to that top's real distance from the conduction band. The top is r²SCAN's, whose error differs between kinds of state, so a small shift between two crystals with unlike tops may be the functional's.", "The sites of O are numbered as the structure lists them, and a value without a site is the mean over its atoms.", "A positive shift is a higher binding energy than the reference's. The initial-state part is from the level's depth in the ground state, and the screening part is positive where the hole is screened less well than in the reference. Satellites, vibrations and surfaces are left out.", "The level's depth is from the crystal's own cell, and the screening part from two runs of the supercell with the same settings, with the hole and without. There the hole's atom is a species of its own, and the others may have softer PAW files.", "The reference was calculated at its measured structure.", "The remaining notes are on the crystal's structure and ground state.", "A real form can lie above another if it is made at high pressure or temperature. DFT can also misrank two forms, as r²SCAN puts rutile above anatase, and hcp Co above bcc."], "values": {"binding_energy_from_the_valence_band_top_eV": 528.31, "binding_energy_shift_eV": -1.69, "initial_state_part_eV": -2.84, "screening_part_eV": 1.15, "binding_energy_from_the_valence_band_top_by_site_eV": {"O1": 527.93, "O2": 528.77, "O3": 528.22}, "binding_energy_shift_by_site_eV": {"O1": -2.07, "O2": -1.23, "O3": -1.78}, "initial_state_part_by_site_eV": {"O1": -2.93, "O2": -2.65, "O3": -2.94}, "screening_part_by_site_eV": {"O1": 0.86, "O2": 1.43, "O3": 1.16}, "counted_from": "the valence band's top", "reference_counted_from": "the Fermi level"}, "structure": {"cell": {"a": 5.387, "b": 16.665, "c": 5.386}, "sites": [["Bi", "8f", 0, 0.1729, 0.4869], ["Te", "4a", 0, 0, 0], ["O", "8e", 0.25, 0.2483, 0.25], ["O", "8e", 0.25, 0.4721, 0.25], ["O", "8f", 0, 0.1094, 0.0778]], "relaxed_in": "r²SCAN", "starting_structure": "a calculated one from the Materials Project"}, "ground_state": {"method": "r²SCAN", "program": "our DFT code", "energy_above_hull_meV_per_atom": 8, "magnetic_order": "none"}, "notes_on_the_results": {"notes": ["The remaining notes are on the crystal's structure and ground state.", "The crystal lies 8 meV per atom above another structure of this formula, one from our own calculations in space group P2_1/c.", "Without spin–orbit coupling, a wide gap in r²SCAN of an oxide of Bi is typically within about 10% of the measured edge of absorption."]}, "run_times": {"this_property": ["Our DFT code, r²SCAN DFPT permittivity and Born charges with their ground state (18 atoms, 72 k-points, 144-point k-mesh for the field's response in a reduced basis): 94 s on 16 vCPUs (AMD EPYC).", "pydefect, image-charge correction: 2 s on 4 vCPUs (AMD EPYC).", "Its runs, timed or not, include those on its reference."]}}